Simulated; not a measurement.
{"step": "Si–Cl + H₂O → Si–OH + HCl", "site": "a dangling bond on Si, backed by two Si and one Ge (a centre of the Pb family)", "place": "0.9 Å into the Si₀.₅Ge₀.₅ from interface 1, strained Si₀.₅Ge₀.₅(001) under SiO₂", "stack": "SiO₂ on strained Si₀.₅Ge₀.₅(001)", "series": ["water at one passivated site (at H106, a dangling bond on Si, backed by two Si and one Ge (a centre of the Pb family)) in a stack of SiO₂ on strained Si₀.₅Ge₀.₅(001), by the passivant", "the step X–Cl + H₂O → X–OH + HCl (X is the site's own atom), at the dangling bonds in a stack of SiO₂ on strained Si₀.₅Ge₀.₅(001)", "X–Cl + H₂O → X–OH + HCl (X is the site's own atom), at the dangling bond that H106 leaves in a stack of SiO₂ on Si(001) (model 3), and in stacks of the same bonding, by the channel's share of Ge"], "model": "The clean cell has 208 atoms and is 10.9 × 10.9 Å in the plane. It repeats 18 Å of Si₀.₅Ge₀.₅ and 12 Å of amorphous SiO₂, with no vacuum. In the plane the Si₀.₅Ge₀.₅ has r²SCAN's lattice constant of Si (a = 5.444 Å). The alloy is ordered, but its atoms that bond to the film's anions are all Si, and so are those that bear H. Its band edges are those of a 16-atom cell, which in r²SCAN lay within 0.06 eV (about 10% of the gap) of the mean of six random 64-atom ones. The film is one small, fully bonded network of about 2.2 g/cm³, which stands in for the glass. The channel's atoms with one, two and three bonds to O number 2, 5 and 2 at interface 1, and 2, 5 and 0 at interface 2. The cell has the bonds of a model of SiO₂ on Si(001). That is one of 48 networks that were annealed by switching bonds under a model of springs, with six H atoms on chosen sorts of site. The learned potential PET-MAD relaxed the lowest, and r²SCAN chose among eight for a low energy, a clean gap, a small field in the channel and a usual density. The cell was aged until 47 anneals and pushes with PET-MAD proposed nothing that r²SCAN put 0.01 eV lower. r²SCAN then relaxed its atoms and its period. A real interface has many local structures, and this is only one. The disorder of so small a cell leaves a built-in field of about 0.5 V/nm in the film, in HSE06, which shifts its levels with depth.", "method": "Plane-wave PAW DFT in our DFT code, with waves that fade out about a cutoff of 510 eV and end at 561, the one k-point (¼, ¼, ¼) and 0.01 eV of Gaussian smearing. A model of springs sketched routes for this step, with its possible partners and the sides from which they meet. A learned potential followed those, and proposed 4 routes. The meta-GGA r²SCAN took a single point at each one's top, and relaxed the ends of each, with all atoms free in a fixed lattice. It ran a climbing-image nudged elastic band of five inner images on 1 of them. The screened hybrid HSE06 then relaxed that route's ends and band again. The values in the double range-separated hybrid HISS are single points on HSE06's structures. The values in r²SCAN+rVV10 and the GGA RPBE are single points on r²SCAN's structures. The periodic images of each stage's fitted dipole are removed by this study's own model of layered dielectrics. Every functional's start, top and end were solved with a search for lower electronic states. This is one step at one site of one model, and another mechanism can be lower. The energies have no vibrations, tunnelling or temperature.", "known_errors": "Against 10 measured activation energies of H₂'s reaction with dangling bonds and of the H's loss, with zero-point terms, HSE06 was 0.35 eV off on average (16% of their size). That missed our marks, but beat predicting no change between like cases. The others' mean misses were: HISS 0.36 eV (17%), r²SCAN 0.39 eV (18%). At the Si and Ge of a channel, its barriers counted from H₂ in the gas were on average 0.33 eV too low (21%), and its energies to free an H atom 0.48 eV too high (18%). Some of the measured barriers count from H₂ dissolved in the oxide, which could move that first error by 0.1 eV (6%) either way. Those are all in Si, SiGe, SiC or SiO₂, and no other material's, passivant's or step's energy was checked. In 162 cases drawn at random, a wider search from another seed found a top over 0.1 eV lower in r²SCAN for 11, by up to 1.05 eV (65% of its barrier). In 124 cases, VASP's r²SCAN barrier on the same structures differed by 0.01 eV on average (0.9%). A site alone was relaxed once from the clean stack's structure, with no search for lower forms. ", "conventions": "The reaction energy is the end's less the start's. Each is this route's own local minimum, with the reactants or the products side by side, and their lowest form can lie well under it. Atoms keep their numbers in the clean stack, but for added ones and the site's own H, which follow those, and z runs across the layers. Each near atom is given in one periodic image, so a bond may cross the cell's edge. An IAO charge is an atom's charge in our DFT code's intrinsic atomic orbitals.", "bonds_in_HSE06": {"broken": ["Si100–Cl209", "O210–H212"], "formed": ["Si100–O210", "Cl209–H212"]}, "barrier_eV": {"HSE06": 0.65, "HISS": 0.71, "r²SCAN": 0.67, "r²SCAN+rVV10": 0.67, "RPBE": 0.62}, "reverse_barrier_eV": {"HSE06": 0.19, "HISS": 0.27, "r²SCAN": 0.21, "r²SCAN+rVV10": 0.19, "RPBE": 0.13}, "reaction_energy_eV": {"HSE06": 0.45, "HISS": 0.43, "r²SCAN": 0.46, "r²SCAN+rVV10": 0.48, "RPBE": 0.49}, "eV over the neutral passivated site alone and H₂O in the gas": {"start": {"HSE06": 0.35, "HISS": 0.28, "r²SCAN": 0.08, "r²SCAN+rVV10": -0.14, "RPBE": 0.84}, "top": {"HSE06": 0.99, "HISS": 0.99, "r²SCAN": 0.75, "r²SCAN+rVV10": 0.52, "RPBE": 1.46}, "end": {"HSE06": 0.8, "HISS": 0.72, "r²SCAN": 0.54, "r²SCAN+rVV10": 0.34, "RPBE": 1.33}}, "agreement_of_the_functionals": {"spread_of_the_barrier": "0.09 eV, or 14% of HSE06's barrier", "all_give_the_reaction_energy_one_sign": true}, "paths": {"HSE06": {"distance_along_it_angstrom": [0.0, 0.72, 1.63, 2.45, 3.33, 4.16, 4.94], "uncorrected_energy_eV": [0.0, 0.06, 0.33, 0.52, 0.65, 0.53, 0.46], "lengths_angstrom": {"Si100–Cl209": [2.1, 2.1, 2.13, 2.22, 2.55, 3.06, 3.26], "Si100–O210": [3.47, 3.09, 2.38, 1.99, 1.84, 1.73, 1.67], "Cl209–H212": [2.33, 2.6, 2.64, 2.3, 1.87, 1.55, 1.34], "O210–H212": [0.96, 0.96, 0.97, 0.97, 1.01, 1.15, 1.46]}}, "r²SCAN": {"distance_along_it_angstrom": [0.0, 0.74, 1.62, 2.4, 3.21, 4.07, 4.83], "uncorrected_energy_eV": [0.0, 0.07, 0.36, 0.55, 0.67, 0.53, 0.47], "lengths_angstrom": {"Si100–Cl209": [2.11, 2.11, 2.15, 2.24, 2.56, 3.08, 3.26], "Si100–O210": [3.47, 3.12, 2.43, 2.02, 1.85, 1.73, 1.68], "Cl209–H212": [2.35, 2.51, 2.57, 2.29, 1.87, 1.5, 1.36], "O210–H212": [0.96, 0.96, 0.97, 0.98, 1.01, 1.21, 1.44]}}}, "hydrogen's_vibrations_in_r²SCAN": {"moving_atoms_with_all_others_held": ["H212"], "harmonic_modes_per_cm": {"start": [420, 1093, 3716], "top": [702, 1224, 2805], "end": [660, 842, 1900]}, "note": "The top's unstable mode needs atoms that are held here, so it isn't among these, and the top's zero-point term keeps a mode too many.", "zero_point_energy_to_add_eV": {"barrier": {"H": -0.031, "D": -0.022}, "reverse_barrier": {"H": 0.082, "D": 0.058}, "reaction_energy": {"H": -0.113, "D": -0.08}}}, "rates": {"about": "Estimates as (kT/h) exp(−barrier/kT), with any zero-point term above, and with no entropy or tunnelling. They are for atoms that already lie as at that end, so the supply of a reactant isn't in them. A barrier under 0.15 eV has none, nor has a path with no top between its ends, or an end that is held or that lies over a dip. The isotope ratio is from the harmonic partition functions of the modes above. An error of 0.1 eV is a factor of 18 at 125 °C, and of 6 at 400 °C.", "forward at 125 °C": {"log10_per_second": {"HSE06": 5.1, "HISS": 4.3, "r²SCAN": 4.8, "r²SCAN+rVV10": 4.8, "RPBE": 5.5}, "spread_in_decades": 1.2, "rate_over_that_with_D_for_every_moving_H": 1.4}, "forward at 400 °C": {"log10_per_second": {"HSE06": 8.5, "HISS": 8.1, "r²SCAN": 8.4, "r²SCAN+rVV10": 8.4, "RPBE": 8.7}, "spread_in_decades": 0.6, "rate_over_that_with_D_for_every_moving_H": 1.2}, "reverse at 125 °C": {"log10_per_second": {"HSE06": 9.5, "HISS": 8.5, "r²SCAN": 9.2, "r²SCAN+rVV10": 9.5, "RPBE": 10.2}, "spread_in_decades": 1.7, "rate_over_that_with_D_for_every_moving_H": 0.5}, "reverse at 400 °C": {"log10_per_second": {"HSE06": 11.1, "HISS": 10.5, "r²SCAN": 11.0, "r²SCAN+rVV10": 11.1, "RPBE": 11.6}, "spread_in_decades": 1.1, "rate_over_that_with_D_for_every_moving_H": 0.7}}, "electrons_in_HSE06": {"gap of Si₀.₅Ge₀.₅, eV": 0.74, "start": {"iao_charges": {"Cl209": -0.27, "O210": -0.78, "H211": 0.38, "H212": 0.37, "Si100": 0.26}}, "top": {"iao_charges": {"Cl209": -0.48, "O210": -0.66, "H211": 0.39, "H212": 0.38, "Si100": 0.45}}, "end": {"iao_charges": {"Cl209": -0.26, "O210": -0.77, "H211": 0.39, "H212": 0.25, "Si100": 0.5}}}, "ends_in_HSE06": {"start": [{"atom": "Cl209", "bonds_angstrom": {"Si100": 2.098}}, {"atom": "O210", "bonds_angstrom": {"H212": 0.958, "H211": 0.966}, "bond_angles_degrees": [103.8]}, {"atom": "H211", "bonds_angstrom": {"O210": 0.966}}, {"atom": "H212", "bonds_angstrom": {"O210": 0.958}}, {"atom": "Si100", "bonds_angstrom": {"Cl209": 2.098, "Si105": 2.293, "Si92": 2.3, "Ge93": 2.422}, "bond_angles_degrees": [99.8, 100.0, 101.6, 113.5, 120.9, 121.7]}], "end": [{"atom": "Cl209", "bonds_angstrom": {"H212": 1.345}}, {"atom": "O210", "bonds_angstrom": {"H211": 0.966, "Si100": 1.674}, "bond_angles_degrees": [127.0]}, {"atom": "H211", "bonds_angstrom": {"O210": 0.966}}, {"atom": "H212", "bonds_angstrom": {"Cl209": 1.345}}, {"atom": "Si100", "bonds_angstrom": {"O210": 1.674, "Si105": 2.328, "Si92": 2.341, "Ge93": 2.365}, "bond_angles_degrees": [100.5, 104.8, 106.8, 113.6, 114.1, 115.7]}]}, "near_atoms_in_HSE06_angstrom": {"start": {"H212": [0.92, 0.68, 0.22], "O210": [1.14, 1.5, -0.23], "H211": [0.29, 1.9, -0.41], "Cl209": [-0.67, -0.88, -0.45], "Si100": [0.84, -1.62, -1.71], "O172": [1.48, 0.59, 2.37], "O108": [-1.01, 2.64, -1.38], "O197": [-2.95, 1.19, -0.04], "O174": [2.69, -1.18, 0.69], "O107": [-2.19, 0.88, -2.54], "Si105": [2.23, -2.54, -0.15], "Si135": [2.47, -0.67, 2.22], "Si97": [-2.5, 1.97, -1.38], "O192": [-2.47, -0.2, 2.13], "O157": [0.08, 2.79, 2.48], "Si127": [1.55, 2.18, 2.69], "Ge93": [2.38, -0.11, -2.82], "O206": [1.81, -1.9, 3.04], "Si92": [-0.37, -2.92, -3.17], "O200": [1.66, -3.56, 1.01], "O171": [3.81, 1.97, -0.37], "Si90": [-0.19, 2.91, -2.85], "O203": [1.96, 4.0, -0.44], "O188": [2.67, 2.92, 1.81], "Si117": [1.43, -3.41, 2.61], "Si123": [3.18, 3.28, 0.34], "Si134": [-3.09, -1.55, 2.78], "Ge82": [0.96, 1.28, -4.21], "O190": [-2.08, -3.86, -0.4], "O204": [-2.95, -2.84, 1.82], "O183": [-0.1, -3.79, 2.92], "Si98": [1.1, 4.5, -1.72]}, "top, those over 0.1 Å from the start": {"H212": [0.0, 0.0, 0.0], "O210": [0.53, 0.31, -0.8], "H211": [0.07, 1.1, -1.19], "Cl209": [-0.66, -1.69, 0.43], "Si100": [0.89, -1.32, -1.57], "O172": [1.42, 0.65, 2.21], "O108": [-0.84, 2.44, -1.44], "O197": [-2.86, 1.21, 0.02], "O174": [2.85, -1.17, 0.73], "O107": [-2.14, 0.7, -2.42], "Si105": [2.26, -2.45, -0.12], "Si97": [-2.41, 1.9, -1.37], "O192": [-2.59, -0.19, 2.2], "Ge93": [2.49, -0.15, -2.95], "Si92": [-0.38, -2.74, -2.97], "O200": [1.77, -3.53, 1.02], "O171": [3.63, 1.84, -0.37], "Si90": [-0.16, 2.9, -2.96], "O203": [1.81, 3.76, -0.51], "Si123": [3.11, 3.22, 0.28], "Si134": [-3.22, -1.56, 2.79], "Ge82": [1.03, 1.27, -4.28], "O190": [-2.19, -4.05, -0.33], "O204": [-3.13, -2.88, 1.85]}, "end, those over 0.1 Å from the start": {"H212": [-0.38, -0.65, 0.28], "O210": [0.12, -0.12, -0.98], "H211": [-0.12, 0.74, -1.36], "Cl209": [-0.52, -1.66, 1.15], "Si100": [0.95, -1.36, -1.75], "O172": [1.38, 0.63, 2.3], "O108": [-0.89, 2.47, -1.42], "O107": [-2.2, 0.78, -2.47], "Si105": [2.2, -2.44, -0.11], "O192": [-2.66, -0.14, 2.23], "Ge93": [2.53, -0.12, -3.0], "O206": [1.91, -1.85, 3.08], "Si92": [-0.36, -2.79, -3.05], "O200": [1.82, -3.55, 1.05], "O171": [3.6, 1.87, -0.4], "O203": [1.79, 3.81, -0.47], "Si117": [1.52, -3.37, 2.64], "Si134": [-3.27, -1.53, 2.79], "O204": [-3.19, -2.84, 1.85]}}, "run_times": ["r²SCAN relaxation in our DFT code (208 atoms): 57 s on 16 vCPUs (AMD EPYC).", "r²SCAN single point with a search for lower states in our DFT code, 5 runs (208 to 211 atoms): 104 to 212 s each on 16 vCPUs (AMD EPYC, AMD EPYC 9755, Intel Xeon 6975P-C).", "sketches of the reaction's routes from a model of springs: 4 s on 2 vCPUs (AMD EPYC).", "searches for saddles and their ends with a learned potential, and not DFT (211 atoms): 43 s on one shared H100.", "r²SCAN single point in our DFT code, 4 runs (211 atoms): 37 to 108 s each on 16 vCPUs (AMD EPYC, Intel Xeon).", "r²SCAN relaxation of a reaction's end in our DFT code, 9 runs (208 to 211 atoms): 102 to 318 s each on 16 vCPUs (AMD EPYC, AMD EPYC 9755, Intel Xeon, Intel Xeon 6975P-C).", "r²SCAN elastic band in our DFT code (211 atoms): 835 s on 16 vCPUs (Intel Xeon).", "HSE06 relaxation in our DFT code (208 atoms): 292 s on 16 vCPUs (AMD EPYC).", "HSE06 single point with a search for lower states in our DFT code (208 atoms): 31 s on one H200.", "HSE06 relaxation of a reaction's end in our DFT code, 3 runs (208 to 211 atoms): 243 to 505 s each on 16 vCPUs (AMD EPYC, Intel Xeon 6975P-C).", "HSE06 elastic band in our DFT code (211 atoms): 2,108 s on 32 vCPUs (AMD EPYC).", "HSE06 single point with a search for lower states in our DFT code, 3 runs (211 atoms): 595 to 1,022 s each on 32 vCPUs (AMD EPYC, Intel Xeon).", "HSE06 single point with a search for lower states in our DFT code (208 atoms): 34 s on one H100.", "HISS single point with a search for lower states in our DFT code, 3 runs (211 atoms): 503 to 1,419 s each on 32 vCPUs (AMD EPYC, Intel Xeon).", "HISS single point with a search for lower states in our DFT code, 2 runs (208 atoms): 49 to 64 s each on one H100.", "RPBE single point with a search for lower states in our DFT code, 5 runs (208 to 211 atoms): 84 to 142 s each on 16 vCPUs (AMD EPYC, AMD EPYC 9755).", "r²SCAN+rVV10 single point with a search for lower states in our DFT code, 5 runs (208 to 211 atoms): 103 to 238 s each on 16 vCPUs (AMD EPYC, AMD EPYC 9755, Intel Xeon 6975P-C).", "r²SCAN displacements of hydrogen in our DFT code, 3 runs (211 atoms): 138 to 195 s each on 16 vCPUs (AMD EPYC, Intel Xeon)."]}